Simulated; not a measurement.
{"formula": "Y3Mg3NiPt2", "space_group": "P-62m", "property": "optical response and colour of a metal", "method": {"name": "r²SCAN", "program": "dft", "known_error": "In our tests on 21 metals, its reflectance near 633 nm missed the measured one by 4 percentage points in the median, but by 19 to 28 in copper, TiN and AuAl₂, and in an earlier test by 38 in VN."}, "notes": ["The spectrum is that of independent particles, without local fields or spin–orbit coupling. The free electrons' damping isn't calculated, but taken as 0.1 eV. The transitions between bands are smeared by 0.1 eV, and their lifetimes, which would smooth peaks and dips, are left out.", "A reflectance is a flat surface's at normal incidence, and the colour is that of its mirror reflection in daylight. They and ε are means over polarisations. The film is free-standing and has that mean ε, and the sunlight is AM1.5G. The sphere is far smaller than the wavelength, and a value for a range is a mean over photon energy. The dip is the lowest clear local minimum from 390 to 750 nm, and its place is only rough.", "The lowest plasmon is taken as the first energy at which ε₁ rises through zero with an ε₂ under 2, or under 5 if that zero is sharp. The strongest peak of energy loss can lie far higher. Over 8 eV ε₁ often grazes zero, so the plasmon can be many eV wide, and another zero could have counted. Its energy hasn't been tested against measurement."], "structure": {"cell": {"a": 7.364, "c": 3.993}, "sites": [["Y", "3f", 0.4097, 0, 0], ["Mg", "3g", 0.7603, 0, 0.5], ["Ni", "1a", 0, 0, 0], ["Pt", "2d", "1/3", "2/3", 0.5]], "relaxed_in": "r²SCAN", "starting_structure": "a guess, made by putting other elements into another crystal's structure, and relaxing or resizing it with learned potentials"}, "values": {"unscreened_plasma_energy_of_free_electrons_eV": 3.4, "least_unscreened_plasma_energy_over_polarisations_eV": 2.73, "polarisation_of_plasmon_and_onset": "along c", "lowest_plasmon_eV": 13.27, "interband_onset_eV": null, "reflectance_percent": {"450 nm": 56, "550 nm": 62, "633 nm": 55, "650 nm": 53}, "permittivity_at_633_nm": {"ε1": -0.16, "ε2": 21}, "dip_in_reflectance": {"wavelength_nm": 690, "reflectance_percent": 52}, "interband_ε2": {"0.5 eV": 81, "0.75 eV": 56, "1 eV": 40, "1.25 eV": 24, "1.5 eV": 16, "2 eV": 21, "3 eV": 8.4, "5 eV": 4.9}, "plasmonic_quality_−ε1/ε2_at_633_nm": 0.01, "colour_CIELAB": {"L*": 82, "a*": -5, "b*": 4, "C*": 6}, "sunlight_absorbed_by_an_opaque_piece_percent": 37, "daylight_through_a_10_nm_film_percent": 23, "width_of_hyperbolic_range_eV": 0.0, "absorption_of_a_small_sphere_in_water_um2_per_um3": {"400 to 700 nm": 21, "700 to 1350 nm": 6.4}, "mean_interband_ε2_from_800_to_2500_nm": 40}, "ground_state": {"method": "r²SCAN", "program": "dft", "energy_above_hull_meV_per_atom": 13, "magnetic_order": "none"}, "notes_on_the_results": {"notes": ["The free electrons' plasma energy is 3.40 eV (2.7 across c and 4.4 along c). The plasmon is given for light polarised along c, where the crystal conducts best. With the transitions between bands, the lowest plasmon lies at 13.27 eV, where that polarisation's ε₁ rises through zero and ε₂, with the free electrons' part, is 0.78.", "Up to 8 eV, the mean ε₂ of the transitions between bands has a local peak of 22 at 2.1 eV. For light polarised along c, the ε₂ of the transitions between bands is already over 1 at 0.3 eV, the lowest energy that is looked at, so no onset is given. A clear window, in which it stays under 1 just above the plasmon, is looked for only where the plasmon lies under 5 eV.", "At 633 nm, by axis, ε is 2.4 + 22i across c and −5.2 + 17i along c. Depending on the polarisation, it reflects 54% across c and 58% along c, a contrast of 4 points.", "The absorption of a small sphere of it in water has no strong, clear peak between 0.5 and 5 eV, but rises to 103 μm² per μm³ by 5 eV. The sphere's plasmon needs ε₁ near −3.5 and a small ε₂.", "From 1.77 eV to 2.02 eV, ε₁ is negative for one polarisation and positive for another. But to count as hyperbolic it has to be larger in size than ε₂ in both, and no such range is 0.05 eV wide. Within that stretch it comes nearest at 1.88 eV, where ε is 2.7 + 19i across c and −4.4 + 18i along c."]}, "run_times": {"this_property": ["r²SCAN single point with independent-particle optics (9 atoms, 396 k-points, 84 empty bands): 23 min on 4 vCPUs (AMD EPYC)."]}}